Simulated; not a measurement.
{"formula": "CsWO2F3", "space_group": "Imma", "property": "refractive index and optical absorption", "method": {"name": "r²SCAN by independent particles, moved to HSE06's gap, without excitons, local fields, phonons or spin–orbit coupling", "program": "dft", "known_error": "In our tests on 54 crystals with direct gaps over 1.2 eV, it missed the refractive index measured below the gap by 3% on average, while Abbe numbers were about a quarter too high, and absorption near the edge was often only half the measured."}, "notes": ["If p, d or f levels of W form a band edge, spin–orbit coupling mixes them, which can brighten a weak or forbidden transition, though not one that parity forbids, and can shrink the spread between polarisations.", "The onsets share the error of HSE06's gap. In our tests on 35 oxides of early transition metals to which it gave over 4 eV, HSE06's gap was always wider than the measured one, mostly an edge of absorption, by 1.0 eV on average.", "Coordinates of k are in the reciprocal axes of the conventional cell.", "The remaining notes are on the crystal's structure and ground state.", "In a wide-gap oxide of Ti, V, Nb, Ta, Mo or W, the gap in r²SCAN is typically 0 to 15% below the measured edge of absorption, by our tests.", "With spin–orbit coupling a gap in r²SCAN is usually too narrow, so it needn't be nearer the real one than the gap without."], "caution": "Some of these results are doubtful; see the notes after them.", "structure": {"cell": {"a": 5.642, "b": 6.387, "c": 14.409}, "sites": [["Cs", "4e", 0, 0.25, 0.6235], ["W", "4e", 0, 0.25, 0.1365], ["O", "8i", 0.2364, 0.25, 0.0615], ["F", "4c", 0.25, 0.25, 0.25], ["F", "8h", 0, 0.0389, 0.8314]], "relaxed_in": "r²SCAN", "starting_structure": "a calculated one from the Open Quantum Materials Database"}, "values": {"refractive_index_at_long_wavelengths": 1.65, "electronic_permittivity": 2.72, "refractive_index_at_589_nm": 1.67, "refractive_index_at_589_nm_by_polarisation": {"along a": 1.77, "along b": 1.57, "along c": 1.66}, "birefringence_at_long_wavelengths": 0.188, "birefringence_at_589_nm": 0.205, "abbe_number": 46, "onset_of_direct_absorption_at_1_per_μm_eV": 5.99, "onset_above_band_gap_eV": 0.21, "onset_of_direct_absorption_at_10_per_μm_eV": 6.07, "direct_absorption_at_589_nm_per_μm": 0, "efficiency_of_an_ideal_solar_cell_0.5_μm_thick_by_direct_absorption_percent": 0.0}, "ground_state": {"method": "r²SCAN", "program": "dft", "energy_above_hull_meV_per_atom": 4, "magnetic_order": "none"}, "notes_on_the_results": {"notes": ["Every transition is moved up by 1.21 eV, which makes the least direct gap 5.81 eV, as in HSE06. The band gap in HSE06 is 5.78 eV, and without phonons nothing is absorbed between the two.", "The transition across r²SCAN's least direct gap, at the zone-boundary point k = (0, 0.5, 0.5), is weak: its Kane energy 2|p|²/m is 0.02 eV, as a mean over polarisations (0.05 along a, 0.00 along b and 0.00 along c). The first transition at that point whose mean Kane energy is 1 eV or more lies 0.31 eV higher.", "Some polarisation reaches 1 per μm at 5.97 eV, and each has done so by 6.97 eV. But they don't all reach it at once until 7.16 eV. By axis, it is first reached at 5.97 eV along a, 6.22 eV along b and 6.97 eV along c.", "Up to 13 eV, the mean ε₂, smoothed by 0.1 eV, has 6 peaks, of which the lowest in energy and the most prominent are 0.89 at 6.2 eV, 4.4 at 7.6 eV, 2.7 at 8.3 eV and 3.9 at 11.6 eV.", "Spin–orbit coupling, which is left out, narrows the least direct gap by 0.14 eV, and may move the onsets by as much."]}, "run_times": {"this_property": ["HSE06 single point with band energies (14 atoms, 32 k-points, bands at 5 k-points): 10 s on 16 vCPUs (AMD EPYC).", "r²SCAN single point with independent-particle optics (14 atoms, 75 k-points, 118 bands, k·p interpolation between the k-points): 79 s on 4 vCPUs (Intel Xeon).", "r²SCAN single point with independent-particle optics (14 atoms, 75 k-points, 1 k-point for the optics, 41 empty bands): 22 s on 4 vCPUs (Intel Xeon).", "Together these used 9.4 vCPU-minutes."]}}